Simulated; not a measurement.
{"formula": "Ca(HF2)2", "space_group": "Fddd", "property": "spin–orbit splittings at the band edges", "method": {"name": "r²SCAN with spin–orbit coupling", "program": "dft", "known_error": "In our tests on 11 semiconductors with no atom heavier than tellurium, r²SCAN's split-off energies were typically 5% under the measured ones (in Carrier and Wei, arXiv:cond-mat/0403409), while its gaps are usually too narrow, and its spin splittings have had only one test against measurement (Sakano et al., arXiv:1205.3005)."}, "notes": ["The bands, and so the gap, were made self-consistent with spin–orbit coupling, with no atom moved.", "The crystal has an inversion, which with time reversal keeps every level twofold, so no band's spins are split.", "The remaining notes are on the crystal's structure and ground state.", "The gap of a halide in r²SCAN is typically 25 to 35% too narrow, by our tests."], "values": {"r²SCAN_gap_without_the_coupling_eV": 8.67, "r²SCAN_gap_with_the_coupling_eV": 8.67, "valence_top_at": "Γ", "conduction_bottom_at": "Γ", "valence_spin_splitting_meV": 0, "valence_spin_splitting_coefficient_α_eV_Å": 0, "conduction_spin_splitting_meV": 0, "conduction_spin_splitting_coefficient_α_eV_Å": 0}, "structure": {"origin_choice": 2, "cell": {"a": 5.543, "b": 10.102, "c": 10.517}, "sites": [["Ca", "8a", 0.125, 0.125, 0.125], ["H", "16g", 0.125, 0.125, 0.5053], ["F", "32h", 0.0359, 0.3054, 0.9932]], "relaxed_in": "r²SCAN", "starting_structure": "a calculated one from the Materials Project"}, "ground_state": {"method": "r²SCAN", "program": "dft", "energy_above_hull_meV_per_atom": 0, "magnetic_order": "none"}, "notes_on_the_results": {"notes": ["Without the coupling, neither edge is a threefold level that lies clear of the other bands, so no split-off energy is given."]}, "run_times": {"this_property": ["r²SCAN+SOC single point with band energies (14 atoms, 4×4×4 k-mesh, with a search for the band edges over many further k-points): 6 s on 16 vCPUs (AMD EPYC)."]}}